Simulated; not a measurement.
{"formula": "Y4TiSi2O9F6", "space_group": "Cmcm", "property": "large polarons", "method": {"name": "r²SCAN, by Fröhlich's model and Feynman's solution of it, from the band masses, the Born charges and the vibrations at Γ", "program": "dft", "known_error": "In our tests on six simple semiconductors and halides, the electrons' coupling lay within 20% of the value that follows from measurements in five (listed by Devreese, arXiv:cond-mat/0004497) and was half of it in CuCl (whose measured phonon we took from memory), and holes, edges of d or f bands and compounds of Pb, Bi or Po weren't tested."}, "notes": ["Masses are in electron masses, at the polar phonons' energy from each band edge, and α is the Fröhlich coupling. The model leaves out short-range forces, which can trap a carrier whatever its α.", "The remaining notes are on the crystal's structure and ground state.", "In a wide-gap oxide of Ti, V, Nb, Ta, Mo or W, the gap in r²SCAN is typically 0 to 15% below the measured edge of absorption, by our tests."], "caution": "Some of these results are doubtful; see the notes after them.", "structure": {"cell": {"a": 14.89, "b": 10.583, "c": 7.05}, "sites": [["Y", "8g", 0.1301, 0.2071, 0.25], ["Y", "8g", 0.1462, 0.5645, 0.25], ["Ti", "4a", 0, 0, 0], ["Si", "8g", 0.157, 0.8797, 0.25], ["O", "4c", 0, 0.0631, 0.25], ["O", "8g", 0.2086, 0.0147, 0.25], ["O", "8g", 0.2189, 0.7533, 0.25], ["O", "16h", 0.0942, 0.1268, 0.5573], ["F", "4c", 0, 0.3042, 0.25], ["F", "4c", 0, 0.5898, 0.25], ["F", "16h", 0.1417, 0.3873, 0.0618]], "relaxed_in": "r²SCAN", "starting_structure": "a calculated one from the Materials Project"}, "values": {"electron_frohlich_coupling": null, "electron_polaron_binding_meV": null, "electron_polaron_mass_m_e": null, "hole_frohlich_coupling": 9.16, "hole_polaron_binding_meV": null, "hole_polaron_mass_m_e": null, "mean_longitudinal_polar_phonon_meV": 71}, "ground_state": {"method": "r²SCAN", "program": "dft", "energy_above_hull_meV_per_atom": 0, "magnetic_order": "none"}, "notes_on_the_results": {"notes": ["ε∞ is 3.13 and ε₀ is 11.7, and 1/ε∞ − 1/ε₀, as a mean over directions, is 0.233. The longitudinal polar modes that screen most lie between 41 and 121 meV.", "Electrons, at Γ: their bands are flat in some direction, so they have no mass, and the model doesn't apply.", "Holes, at Γ: the conductivity mass is 6.9, and α uses ⟨√m⟩² = 7.7. Summed over the polar modes, α is 9.16, and with a mean phonon of 71 meV the length √(ħ/2mω) is 2.6 Å. The polaron is bound by 838 meV, and its mass is 680. The polaron's binding and mass count as no value, since so strongly coupled a carrier may well trap itself and hop, which a large polaron's model doesn't describe."]}, "run_times": {"this_property": ["r²SCAN DFPT Γ-point phonons, permittivity and Born charges with their ground state (44 atoms, 24 k-points, further k-points of its own for the field's response): 2.7 min on 16 vCPUs (AMD EPYC).", "r²SCAN single point with band energies (44 atoms, 24 k-points, bands at 56 k-points): 27 s on 16 vCPUs (AMD EPYC).", "Together these used 50 vCPU-minutes."]}}